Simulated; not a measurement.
{"formula": "C20H20N2O6", "space_group": "P-1", "property": "orbital make-up of the electronic states", "method": {"name": "r²SCAN+rVV10, with Löwdin's projections of the states", "program": "our DFT code", "known_error": "In our tests on 61 crystals, our DFT code and VASP agreed within 0.05 eV on a centre and 1 point on a share nine times in ten, but another choice of orbitals often changes a share by 10 to 60% of itself, and typically moves a centre by 0.1 eV, or by 0.3 for an early metal's d and 0.7 for a metal's p."}, "notes": ["Our DFT code projects the states on free atoms' orbitals, made orthogonal by Löwdin's method, and our own script averages over energy, so counts and shares are approximate.", "A shell's centre is the mean energy of the middle 80% of its filled states, over all its element's atoms, and its marks are the means around their 10% and 90% points. Its count includes its share of the bonds, so a formally empty shell has one too.", "Energies are from the valence-band top, and states are counted down to −12 eV. A shell may have gaps between its marks, so its centre is a mean and needn't be a level. Weight in a distant band can pull a mark far out, and the centre too.", "The shares of the highest filled and the lowest empty state are means over any states that are degenerate with them. Those within 0.3 eV can differ, since a flatter band nearby can outweigh that state.", "The rest of the states lies in shells that aren't named, such as most elements' outer s, or in no orbital, as between the atoms.", "The remaining notes are on the crystal's structure and ground state.", "In a crystal of molecules, the gap in r²SCAN+rVV10 was typically 35 to 45% narrower than by G₀W₀ in our tests."], "caution": "Some of these results are doubtful; see the notes after them.", "values": {"filled_shells": {"C 2p": {"electrons_per_atom": 2.6, "centre_eV": -5.71, "lower_mark_eV": -9.8, "upper_mark_eV": -2.0}, "H 1s": {"electrons_per_atom": 0.7, "centre_eV": -6.48, "lower_mark_eV": -10.8, "upper_mark_eV": -3.2}, "O 2p": {"electrons_per_atom": 4.5, "centre_eV": -4.71, "lower_mark_eV": -8.9, "upper_mark_eV": -1.7}, "N 2p": {"electrons_per_atom": 3.6, "centre_eV": -5.14, "lower_mark_eV": -10.8, "upper_mark_eV": -2.0}}, "shares_within_0.3_eV_of_the_valence_band_top_percent": {"C 2p": 66, "O 2p": 28, "H 1s": 3, "N 2p": 2, "the rest": 1}, "shares_within_0.3_eV_of_the_conduction_band_bottom_percent": {"C 2p": 78, "N 2p": 16, "O 2p": 1, "H 1s": 1, "the rest": 4}, "shares_of_the_highest_filled_state_percent": {"C 2p": 69, "O 2p": 25, "H 1s": 3, "N 2p": 2, "the rest": 1}, "shares_of_the_lowest_empty_state_percent": {"C 2p": 78, "N 2p": 17, "O 2p": 1, "H 1s": 1, "the rest": 5}}, "structure": {"cell": {"a": 3.669, "b": 10.542, "c": 10.846, "alpha": 99.23, "beta": 92.89, "gamma": 92.78}, "sites": [["C", "2i", -0.0058, 0.259, 0.1348], ["C", "2i", 0.0019, 0.1275, 0.0642], ["C", "2i", 0.0362, 0.501, 0.7221], ["C", "2i", 0.1012, 0.9766, 0.8779], ["C", "2i", 0.105, 0.1028, 0.9398], ["C", "2i", 0.1002, 0.3953, 0.3254], ["C", "2i", 0.1441, 0.6406, 0.9193], ["C", "2i", 0.1619, 0.5204, 0.847], ["C", "2i", 0.35, 0.1799, 0.7646], ["C", "2i", 0.4078, 0.8367, 0.5248], ["H", "2i", -0.038, 0.5914, 0.338], ["H", "2i", 0.1297, 0.1419, 0.6946], ["H", "2i", 0.1901, 0.9565, 0.7836], ["H", "2i", 0.2083, 0.4038, 0.4215], ["H", "2i", 0.2714, 0.4423, 0.8886], ["H", "2i", 0.2429, 0.659, 0.0162], ["H", "2i", 0.2801, 0.9109, 0.4788], ["H", "2i", 0.2766, 0.1839, 0.3241], ["H", "2i", 0.4614, 0.2713, 0.7443], ["H", "2i", 0.4369, 0.8891, 0.239], ["O", "2i", 0.2156, 0.2056, 0.8865], ["O", "2i", 0.363, 0.7226, 0.4827], ["O", "2i", 0.3937, 0.1121, 0.3742], ["N", "2i", 0.1123, 0.2787, 0.2565]], "relaxed_in": "r²SCAN+rVV10", "starting_structure": "a measured one from the Crystallography Open Database"}, "ground_state": {"method": "r²SCAN+rVV10", "program": "our DFT code", "energy_above_hull_meV_per_atom": 215, "magnetic_order": "none"}, "notes_on_the_results": {"notes": ["What a shell has below the lowest energy that is counted, as in the 2s bands of N, O and F, is left out, so its count can be short. That limit may run through a band here, so the marks and centres of H 1s and N 2p may depend on it.", "The remaining notes are on the crystal's structure and ground state.", "Its volume ends 6% smaller than in the measured structure from which it began. The calculation leaves out thermal and zero-point expansion."]}, "run_times": {"this_property": ["Our DFT code, r²SCAN+rVV10 single point with density of states (48 atoms, 63 k-points, 540-point k-mesh for the density of states): 1.8 min on 16 vCPUs (AMD EPYC)."]}}